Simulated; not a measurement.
{"formula": "La3Rh4Ge4", "space_group": "Immm", "property": "orbital make-up of the electronic states", "method": {"name": "r²SCAN, with Löwdin's projections of the states", "program": "our DFT code", "known_error": "In our tests on 61 crystals, our DFT code and VASP agreed within 0.05 eV on a centre and 1 point on a share nine times in ten, but another choice of orbitals often changes a share by 10 to 60% of itself, and typically moves a centre by 0.1 eV, or by 0.3 for an early metal's d and 0.7 for a metal's p."}, "notes": ["Our DFT code projects the states on free atoms' orbitals, made orthogonal by Löwdin's method, and our own script averages over energy, so counts and shares are approximate.", "A shell's centre is the mean energy of the middle 80% of its filled states, over all its element's atoms, and its marks are the means around their 10% and 90% points. Its count includes its share of the bonds, so a formally empty shell has one too.", "Energies are from the Fermi level, and states are counted down to −12 eV, or −17 for La 5d, Ge 4s and Ge 4p. A shell may have gaps between its marks, so its centre is a mean and needn't be a level. Weight in a distant band can pull a mark far out, and the centre too.", "Densities of states are of both spins, and are converged to about 5%, except beside narrow peaks and in dips. Those at the Fermi level are averaged over about 0.1 eV, so beside a steep edge they take in its tail.", "The rest of the states lies in shells that aren't named, such as most elements' outer s, or in no orbital, as between the atoms. Most metals' empty p shells aren't projected on, so their neighbours' counts and shares take in part of that weight.", "The d shell of La is wide enough to take in part of the neighbours' states, so its weight in the filled states and at the Fermi level can be too high.", "The f shell of La is empty in the free atom, so its count is mixed in from other states, and its weight in the filled states and at the Fermi level depends much on the projection."], "values": {"filled_shells": {"La 5d": {"electrons_per_atom": 2.0, "centre_eV": -2.57, "lower_mark_eV": -7.4, "upper_mark_eV": -0.4}, "La 4f": {"electrons_per_atom": 0.2, "centre_eV": -1.73, "lower_mark_eV": -4.5, "upper_mark_eV": -0.3}, "Rh 4d": {"electrons_per_atom": 8.4, "centre_eV": -2.61, "lower_mark_eV": -4.4, "upper_mark_eV": -1.2}, "Ge 4s": {"electrons_per_atom": 1.3, "centre_eV": -9.02, "lower_mark_eV": -10.0, "upper_mark_eV": -4.9}, "Ge 4p": {"electrons_per_atom": 2.8, "centre_eV": -3.07, "lower_mark_eV": -5.2, "upper_mark_eV": -0.6}}, "states_at_the_fermi_level_per_eV_per_atom": 0.48, "mean_states_per_eV_per_atom_in_ranges_from_the_fermi_level": {"−1.5 to 0 eV": 0.61, "−0.3 to 0 eV": 0.42, "0 to 0.3 eV": 0.55, "0 to 1.5 eV": 0.61}, "shares_at_the_fermi_level_percent": {"Rh 4d": 30, "Ge 4p": 30, "La 5d": 27, "La 4f": 5, "Ge 4s": 2, "the rest": 6}, "states_at_the_fermi_level_per_eV_per_atom_of_its_element": {"La 5d": 0.49, "La 4f": 0.08, "Rh 4d": 0.4, "Ge 4s": 0.027, "Ge 4p": 0.39}}, "structure": {"cell": {"a": 4.19, "b": 4.246, "c": 25.354}, "sites": [["La", "2a", 0, 0, 0], ["La", "4j", 0.5, 0, 0.3556], ["Rh", "4i", 0, 0, 0.2498], ["Rh", "4j", 0.5, 0, 0.1006], ["Ge", "4i", 0, 0, 0.4506], ["Ge", "4j", 0.5, 0, 0.1989]], "relaxed_in": "r²SCAN", "starting_structure": "a calculated one from the Materials Project"}, "ground_state": {"method": "r²SCAN", "program": "our DFT code", "energy_above_hull_meV_per_atom": 0, "magnetic_order": "none"}, "notes_on_the_results": {"notes": ["Within 1.5 eV of the Fermi level the density of states, per eV and atom and averaged over about 0.1 eV, is highest (0.90) at the lower end of that range. Within 1.5 eV of the Fermi level it is lowest (0.30) at the upper end of that range."]}, "run_times": {"this_property": ["Our DFT code, r²SCAN single point with density of states (11 atoms, 9×9×9 k-mesh, 16×16×16 k-mesh for the density of states): 80 s on 16 vCPUs (AMD EPYC)."]}}